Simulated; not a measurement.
{"formula": "In", "space_group": "I4/mmm", "property": "sound speeds, the Debye temperature, and rough estimates of the thermal conductivity", "method": {"name": "Christoffel's equation for sound, starting from the crystal as relaxed in BLYP", "program": "dft", "in_general": "The elastic constants, from strained cells in the ground state's own method, give the speeds and the Debye temperature. Cahill's model gives the conductivity of a glass, and Slack's formula a rough one for the crystal, with no scattering calculated and the anharmonicity guessed from Poisson's ratio. In our test on 51 measured crystals, with r²SCAN's elastic constants, Slack's was typically off by a factor of 2.6, either way. The ground state's own program gives the stresses. Our own scripts fit the elastic constants to them, and apply the published formulas."}, "caution": "Some of these results are doubtful; see the notes after them.", "values": {"longitudinal_sound_speed_of_a_polycrystal_in_km/s": null, "shear_sound_speed_of_a_polycrystal_in_km/s": null, "Debye_mean_of_the_sound_speeds_in_km/s": null, "highest_sound_speed_in_any_direction_in_km/s": null, "lowest_sound_speed_in_any_direction_in_km/s": null, "acoustic_impedance_of_a_polycrystal_in_MRayl": null, "Debye_temperature_from_the_elastic_constants_in_K": null, "least_lattice_thermal_conductivity_at_300_K_by_Cahill's_model_in_W/(m_K)": null, "lattice_thermal_conductivity_at_300_K_by_Slack's_formula_in_W/(m_K)": null}, "structure": {"cell": {"a": 3.396, "c": 5.374}, "sites": [["In", "2a", 0, 0, 0]], "relaxed_in": "BLYP", "starting_structure": "a measured one from the Crystallography Open Database"}, "notes_on_the_results": {"notes": ["Sound, from the elastic constants by the DFT code's BLYP: there are no speeds to give.", "Elastic constants in GPa (atoms relaxed under strains of about 2%, x along a and y in the plane of a and b): C₁₁ = 31.9, C₁₂ = 18.2, C₁₃ = 21.9, C₃₃ = 23.0, C₄₄ = 0.5, C₆₆ = 2.8.", "Hill's mean would give a bulk modulus of 23.0 GPa and a shear modulus of 1.6 GPa. Those may be far off, and don't count as results, since the strain ε₄ costs too little to tell whether the crystal is mechanically stable."]}, "run_times": {"this_calculation": ["BLYP relaxation in a fixed cell for the elastic constants, 2 runs (1 atom, 24×24×24 k-mesh, 1 step): 7 s each on 16 vCPUs (Intel Xeon).", "BLYP relaxation in a fixed cell for the elastic constants, 2 runs (1 atom, 24×24×24 k-mesh, 1 step): 12 to 24 s each on 4 vCPUs (Intel Xeon).", "Together these used 6.1 vCPU-minutes."]}}